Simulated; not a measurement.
{"title": "The residual resistivity of Mo (bcc) with Nb on sites of Mo, 6.0 for each 100 of all its sites", "composition, at.%": {"Mo": 94.0, "Nb": 6.0}, "the perfect crystal": "Mo (bcc), Im-3m (229)", "series": ["The residual resistivity of Mo (bcc) with Nb on sites of Mo", "The residual resistivity of Mo (bcc) with defects, about 6 for each 100 of all the crystal's sites", "The residual resistivity of metals with Nb on sites of the host, about 6 for each 100 of all the crystal's sites"], "method": "The Kubo–Greenwood formula, summed by our own script on the levels and velocities of plane-wave PAW DFT in VASP 6.6.1, in r²SCAN, PBEsol and LDA, all on structures that PBEsol relaxed at 400 eV on 2×2×2 k-points. Each method has one self-consistent run on each cell, on 8 other inequivalent k-points, at 400 eV, with a Gaussian smearing of 0.1 eV and the PBE PAW datasets Nb_pv and Mo. The runs have no spin, and no moments were tried. A periodic cell conducts perfectly by itself, so each one's conductivity, as a mean over directions, was summed with an added scattering rate η of 0.1 to 0.5 eV (a Lorentzian's half width), and fitted to 1/(ρ + aη) + cη. The result is the cells' mean ρ, and the extrapolation is our own. The atoms are at rest, so it leaves out phonons, as well as grain boundaries, surfaces, spin–orbit coupling and localisation beyond the cell.", "structures found by": "Three supercells of different shapes each had 200 Mo sites. In each, 12 random Mo atoms were replaced by Nb. Each cell was shaken and relaxed on the learned potential PET-MAD, and PBEsol then relaxed its atoms and its cell. The disorder is frozen in, and wasn't annealed. We didn't calculate whether the crystal would hold so much, or would hold it in this form, so a real film may instead have other defects, clusters or a second phase.", "our tests": "We compared about 680 of our results with about 3 defects for each 100 sites, in PBEsol, with the dilute limit by another method and program, which they needn't match exactly. In hosts with ample carriers, about 530 defects with no spin gave a median of 0.99 times that limit, with four fifths between 0.78 and 1.22 times, and all between 0.3 and 2.5. Another 70 weak scatterers, whose limit is under 5 µΩ·cm, gave 0.8 to 2.3 times, and 34 that were run with spin 0.2 to 1.9. In semimetals and other hosts with few carriers, 46 gave 0.1 to 3.3 times. That leaves out the cases that we call unresolved and ten whose guests lay in another place, and no larger amount was compared. The functionals share these errors, so their spread is no bound on them.", "lab check": "This method narrowly passed its lab check on crystals. r²SCAN (or PBEsol, for three with moments) was off by a factor of 1.32 on average, where our limit for passing is 1.35, against the measured residual resistivities of 21 crystals with 2 to 26% of vacancies or solutes. It gave 0.6 to 1.3 times the measured value, but 3.5 times for one nitride whose perfect crystal is unstable. It put in the right order all ten pairs that differ only in amount, and whose measured values differ by over 20%. None had interstitials or exchanged atoms, and none was of NiAl, TiN, Ru, Mo, Rh or Ir.", "doubts": ["Some of these results are doubtful; see the notes after them."], "results": {"r²SCAN": {"the residual resistivity, in µΩ·cm": 2.0, "the same from each cell alone, µΩ·cm": [2.2, 2.0, 1.9], "the same from η of 0.2 to 0.6 eV, µΩ·cm": 2.4, "the same for the perfect crystal, which should give zero, µΩ·cm": 0.1, "states at the Fermi level, per eV and atom": 0.48, "the perfect crystal's states there": 0.52}, "PBEsol": {"the residual resistivity, in µΩ·cm": 1.9, "the same from each cell alone, µΩ·cm": [2.0, 1.8, 1.8], "the same from η of 0.2 to 0.6 eV, µΩ·cm": 2.2, "the same for the perfect crystal, which should give zero, µΩ·cm": 0.1, "states at the Fermi level, per eV and atom": 0.52, "the perfect crystal's states there": 0.57}, "LDA": {"the residual resistivity, in µΩ·cm": 1.8, "the same from each cell alone, µΩ·cm": [1.9, 1.7, 1.7], "the same from η of 0.2 to 0.6 eV, µΩ·cm": 2.1, "the same for the perfect crystal, which should give zero, µΩ·cm": 0.1, "states at the Fermi level, per eV and atom": 0.53, "the perfect crystal's states there": 0.57}}, "the methods' range, as % of their mean": 11, "the resistivity over the number of defects for each 100 of all the sites, µΩ·cm": {"r²SCAN": 0.33, "PBEsol": 0.32, "LDA": 0.3}, "each element's rough share of the states at the Fermi level within the atoms' spheres, in r²SCAN, %": {"Mo": 95, "Nb": 5}, "the relaxed cells, in PBEsol": {"density, g/cm³": 10.4, "the perfect crystal's density, g/cm³": 10.5, "swelling over the perfect crystal with as many sites, % by volume (unsure by 0.5 points or more)": 0.9, "the largest principal strain of any cell against the perfect crystal, at equal volumes, % (unsure by up to 2 points)": 0.1, "rms move of the atoms from their sites, Å": 0.02, "shortest and typical distance from an atom of the first element to the nearest of the second, Å": {"Nb–Nb": [2.74, 3.23], "Nb–Mo": [2.68, 2.71], "Mo–Mo": [2.66, 2.69]}}, "the first cell": {"vectors, Å": [[-3.125, -6.26, -12.519], [3.135, -12.514, 6.253], [-14.111, -1.558, 4.704]], "atoms, Å": [["Nb", -4.69, -17.21, -4.69], ["Nb", -7.83, -17.21, 1.56], ["Nb", -1.58, -14.09, -1.58], ["Nb", 0.01, -12.51, 0.0], ["Nb", -9.4, -9.39, 0.0], ["Nb", -9.4, -6.25, 0.0], ["Nb", -9.4, -12.51, 6.26], ["Nb", -1.57, -4.69, -1.57], ["Nb", 0.0, -9.38, 3.13], ["Nb", -4.7, -7.82, 4.69], ["Nb", -1.57, -4.69, 1.57], ["Nb", -10.96, -4.69, 4.71], ["Mo", -9.4, -18.76, -3.13], ["Mo", -7.83, -17.21, -4.69], ["Mo", -6.26, -15.64, -6.26], ["Mo", -6.28, -18.78, -3.12], ["Mo", -3.11, -15.63, -6.27], ["Mo", -1.54, -14.07, -7.82], ["Mo", -1.55, -17.21, -4.7], ["Mo", -14.09, -14.07, -4.69], ["Mo", -12.52, -12.52, -6.24], ["Mo", -14.09, -17.2, -1.56], ["Mo", -12.53, -15.63, -3.12], ["Mo", -10.97, -14.07, -4.69], ["Mo", -9.4, -12.5, -6.24], ["Mo", -7.83, -10.94, -7.82], ["Mo", -6.28, -9.37, -9.37], ["Mo", -4.69, -7.81, -10.95], ["Mo", -12.54, -18.76, 0.01], ["Mo", -10.97, -17.2, -1.56], ["Mo", -9.4, -15.64, -3.13], ["Mo", -7.83, -14.07, -4.69], ["Mo", -6.25, -12.5, -6.24], ["Mo", -4.69, -10.94, -7.81], ["Mo", -3.12, -9.37, -9.37], ["Mo", -7.83, -17.21, -1.57], ["Mo", -6.28, -15.63, -3.12], ["Mo", -4.69, -14.07, -4.69], ["Mo", -3.12, -12.51, -6.26], ["Mo", -1.55, -10.95, -7.82], ["Mo", -4.7, -17.21, -1.56], ["Mo", -3.13, -15.64, -3.13], ["Mo", -1.56, -14.08, -4.71], ["Mo", 0.02, -15.66, -3.15], ["Mo", -15.68, -9.37, -6.24], ["Mo", -14.1, -7.81, -7.81], ["Mo", -14.09, -10.95, -4.68], ["Mo", -12.52, -9.38, -6.24], ["Mo", -10.96, -7.82, -7.83], ["Mo", -14.1, -14.07, -1.57], ["Mo", -12.53, -12.51, -3.12], ["Mo", -10.96, -10.95, -4.69], ["Mo", -9.39, -9.39, -6.26], ["Mo", -7.83, -7.82, -7.82], ["Mo", -6.25, -6.27, -9.37], ["Mo", -12.54, -15.64, 0.0], ["Mo", -10.97, -14.08, -1.56], ["Mo", -9.4, -12.52, -3.13], ["Mo", -7.83, -10.94, -4.69], ["Mo", -6.26, -9.38, -6.26], ["Mo", -4.7, -7.82, -7.82], ["Mo", -3.12, -6.26, -9.39], ["Mo", -10.97, -17.2, 1.57], ["Mo", -9.41, -15.63, -0.01], ["Mo", -7.83, -14.08, -1.57], ["Mo", -6.27, -12.51, -3.12], ["Mo", -4.7, -10.95, -4.69], ["Mo", -3.13, -9.39, -6.25], ["Mo", -1.56, -7.83, -7.83], ["Mo", -6.26, -15.63, -0.01], ["Mo", -4.71, -14.08, -1.56], ["Mo", -3.15, -12.5, -3.15], ["Mo", -1.56, -10.95, -4.7], ["Mo", -3.14, -15.66, 0.02], ["Mo", 0.02, -12.5, -3.16], ["Mo", 0.02, -15.67, 0.0], ["Mo", -14.1, -7.82, -4.68], ["Mo", -12.55, -6.26, -6.27], ["Mo", -14.11, -10.94, -1.56], ["Mo", -12.54, -9.39, -3.12], ["Mo", -10.97, -7.83, -4.7], ["Mo", -9.39, -6.27, -6.27], ["Mo", -12.54, -12.51, 0.0], ["Mo", -10.98, -10.97, -1.58], ["Mo", -9.4, -9.39, -3.14], ["Mo", -7.83, -7.82, -4.7], ["Mo", -6.26, -6.26, -6.25], ["Mo", -4.69, -4.71, -7.82], ["Mo", -12.52, -15.65, 3.12], ["Mo", -10.96, -14.08, 1.56], ["Mo", -9.4, -12.52, 0.0], ["Mo", -7.82, -10.96, -1.57], ["Mo", -6.26, -9.38, -3.13], ["Mo", -4.7, -7.82, -4.69], ["Mo", -3.13, -6.27, -6.27], ["Mo", -9.41, -15.63, 3.14], ["Mo", -7.83, -14.07, 1.56], ["Mo", -6.27, -12.51, 0.0], ["Mo", -4.7, -10.95, -1.57], ["Mo", -3.13, -9.39, -3.13], ["Mo", -1.57, -7.83, -4.7], ["Mo", -6.26, -15.62, 3.14], ["Mo", -4.7, -14.07, 1.57], ["Mo", -3.16, -12.5, 0.01], ["Mo", -1.57, -10.93, -1.59], ["Mo", 0.0, -9.39, -3.14], ["Mo", -1.58, -14.1, 1.58], ["Mo", 1.58, -14.1, 1.57], ["Mo", -15.67, -6.26, -3.12], ["Mo", -14.11, -7.82, -1.56], ["Mo", -12.55, -6.27, -3.12], ["Mo", -12.55, -9.38, 0.01], ["Mo", -10.99, -7.82, -1.59], ["Mo", -9.39, -6.27, -3.13], ["Mo", -7.82, -4.69, -4.7], ["Mo", -12.53, -12.49, 3.11], ["Mo", -10.98, -10.96, 1.57], ["Mo", -7.81, -7.82, -1.59], ["Mo", -6.27, -6.26, -3.13], ["Mo", -4.7, -4.7, -4.69], ["Mo", -10.97, -14.09, 4.68], ["Mo", -9.4, -12.51, 3.13], ["Mo", -7.82, -10.96, 1.58], ["Mo", -6.25, -9.39, 0.0], ["Mo", -4.69, -7.82, -1.57], ["Mo", -3.14, -6.27, -3.15], ["Mo", -1.57, -4.7, -4.71], ["Mo", -9.41, -15.65, 6.26], ["Mo", -7.82, -14.08, 4.68], ["Mo", -6.27, -12.51, 3.12], ["Mo", -4.7, -10.95, 1.56], ["Mo", -3.13, -9.39, -0.01], ["Mo", -1.56, -7.83, -1.58], ["Mo", -4.69, -14.07, 4.7], ["Mo", -3.14, -12.52, 3.13], ["Mo", -1.59, -10.95, 1.56], ["Mo", 0.0, -9.38, -0.01], ["Mo", -1.57, -14.08, 4.7], ["Mo", 0.0, -12.52, 3.14], ["Mo", -12.52, -12.51, 6.26], ["Mo", -14.11, -4.7, -1.56], ["Mo", -14.1, -7.83, 1.55], ["Mo", -12.55, -6.25, 0.0], ["Mo", -10.98, -4.68, -1.57], ["Mo", -12.54, -9.39, 3.14], ["Mo", -10.99, -7.82, 1.59], ["Mo", -7.82, -4.68, -1.57], ["Mo", -6.27, -3.13, -3.12], ["Mo", -10.98, -10.93, 4.68], ["Mo", -9.41, -9.39, 3.14], ["Mo", -7.81, -7.82, 1.59], ["Mo", -6.26, -6.25, 0.0], ["Mo", -4.71, -4.69, -1.57], ["Mo", -3.15, -3.12, -3.14], ["Mo", -10.98, -14.09, 7.85], ["Mo", -7.83, -10.93, 4.69], ["Mo", -6.28, -9.4, 3.12], ["Mo", -4.7, -7.82, 1.55], ["Mo", -3.16, -6.28, 0.0], ["Mo", -7.82, -14.08, 7.84], ["Mo", -6.26, -12.51, 6.26], ["Mo", -4.7, -10.96, 4.69], ["Mo", -3.13, -9.4, 3.11], ["Mo", -1.57, -7.81, 1.55], ["Mo", 0.03, -6.28, 0.0], ["Mo", -3.14, -12.52, 6.25], ["Mo", -1.58, -10.96, 4.7], ["Mo", 0.01, -12.52, 6.25], ["Mo", 1.58, -10.96, 4.71], ["Mo", -14.1, -4.68, 1.55], ["Mo", -12.54, -6.27, 3.12], ["Mo", -10.98, -4.68, 1.58], ["Mo", -9.41, -3.12, 0.01], ["Mo", -12.53, -9.37, 6.25], ["Mo", -10.97, -7.82, 4.71], ["Mo", -9.39, -6.26, 3.14], ["Mo", -7.82, -4.68, 1.58], ["Mo", -6.28, -3.13, 0.0], ["Mo", -10.97, -10.93, 7.84], ["Mo", -9.41, -9.38, 6.27], ["Mo", -7.84, -7.82, 4.71], ["Mo", -6.28, -6.24, 3.12], ["Mo", -4.71, -4.69, 1.57], ["Mo", -3.16, -3.11, 0.0], ["Mo", -1.57, -1.55, -1.56], ["Mo", -9.4, -12.51, 9.4], ["Mo", -7.82, -10.93, 7.84], ["Mo", -6.28, -9.39, 6.28], ["Mo", -3.13, -6.25, 3.13], ["Mo", 0.02, -3.1, 0.0], ["Mo", -1.57, -7.81, 4.71], ["Mo", 0.02, -6.26, 3.14], ["Mo", -12.55, -3.11, 3.13], ["Mo", -12.54, -6.26, 6.28], ["Mo", -9.4, -3.1, 3.13], ["Mo", -7.84, -1.56, 1.57], ["Mo", -7.83, -4.68, 4.7], ["Mo", -6.27, -3.13, 3.13], ["Mo", -4.71, -1.57, 1.57], ["Mo", -14.1, -20.31, -1.56]]}, "notes_on_the_results": {"doubts": ["In PBEsol and LDA a higher range of η moves the value by over 20%."]}, "run_times": ["relaxations with the learned potential PET-MAD, and not DFT, 4 runs (200 atoms): 28 to 41 s each on 4 vCPUs (AMD EPYC).", "PBEsol relaxation, in VASP, 8 runs (200 atoms): 507 to 2,619 s each on 32 vCPUs (AMD EPYC, Intel Xeon).", "r²SCAN single point with optical matrix elements, in VASP, 6 runs (200 atoms): 2,181 to 4,560 s each on 32 vCPUs (AMD EPYC, Intel Xeon).", "PBEsol single point with optical matrix elements, in VASP, 6 runs (200 atoms): 1,168 to 2,788 s each on 32 vCPUs (AMD EPYC, Intel Xeon).", "LDA single point with optical matrix elements, in VASP, 6 runs (200 atoms): 1,130 to 3,889 s each on 32 vCPUs (AMD EPYC)."]}